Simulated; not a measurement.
{"formula": "BPO4", "space_group": "I-4", "property": "relaxed structure and ground state", "method": {"name": "r²SCAN", "program": "dft", "in_general": "The crystal is relaxed with density functional theory in a plane-wave PAW code, using r²SCAN, a meta-GGA functional, with spin. DFT starts from a learned potential's guess (PET-MAD or PET-OMat) where that lies near the starting structure, and from the starting structure too where the guess goes far. A few collinear magnetic orders are tried wherever a moment survives, and the relaxation keeps the starting symmetry unless such an order lowers it. All this is at 0 K, for perfectly ordered crystals, without zero-point energy, spin–orbit coupling, a Hubbard U or long-range dispersion forces."}, "values": {"volume_Å3_per_atom": 10.51, "density_g_per_cm3": 2.79, "formation_energy_eV_per_atom": -2.48, "cohesive_energy_eV_per_atom": 5.97, "band_gap_eV": 8.26, "least_direct_gap_eV": 8.47, "magnetic_order": "none"}, "structure": {"cell": {"a": 4.352, "c": 6.659}, "sites": [["B", "2a", 0, 0, 0], ["P", "2c", 0, 0.5, 0.25], ["O", "8g", 0.1387, 0.2414, 0.1231]], "relaxed_in": "r²SCAN", "starting_structure": "a measured one from the Crystallography Open Database", "before_relaxation": {"space_group": "I-4", "cell": {"a": 4.332, "c": 6.64}, "sites": [["B", "2a", 0, 0, 0], ["P", "2c", 0, 0.5, 0.25], ["O", "8g", 0.138, 0.24, 0.119]]}}, "measured": ["Measured at an unlisted temperature: a = 4.332 Å and c = 6.640 Å (Zeitschrift für Physikalische Chemie, Abteilung B: Chemie der Elementarprozesse, Aufbau der Materie 24, 215, 1934; COD 1010299). Cells that old were often given in kX units, and so may be 0.2% too short. The relaxed volume is 1.2% larger. In the measured cell, the relaxed fractional coordinates put every atom within 0.03 Å of its measured place."], "notes_on_the_results": {"notes": ["Relaxed BPO₄: space group I-4, 6 atoms in the primitive cell, 10.51 Å³ per atom, 2.79 g/cm³", "Neighbours: B has 4 O at 1.46 Å. P has 4 O at 1.53 Å. O has 1 B at 1.46 Å and 1 P at 1.53 Å (B–O–P 132°).", "Formation energy: −2.480 eV per atom, from α-rhombohedral B (space group R-3m), black P (space group Cmce; measured enthalpies usually start from red P or else from white P, which lies higher) and O₂ molecules.", "Magnetism: no moments survive from a start with parallel spins.", "Band gap (r²SCAN): 8.26 eV, indirect, from the zone-boundary point k = (0, 0, 1) to Γ. The least direct gap is 8.47 eV, at Γ. Here k is in the reciprocal axes of the conventional cell."]}, "run_times": {"this_calculation": ["r²SCAN single point, 2 runs (6 atoms): 3 s (576 k-points) and 12 s (144 k-points, spin-polarised) on 4 vCPUs.", "r²SCAN relaxation (6 atoms, 144 k-points, 6 steps): 7 s on 4 vCPUs (AMD EPYC).", "r²SCAN single point with band energies, 2 runs (6 atoms, 144 k-points): 4 s (bands at 21 k-points) and 5 s (bands at 126 k-points) on 4 vCPUs.", "Together these used 2.1 vCPU-minutes."]}}